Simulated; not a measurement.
{"formula": "Sr2HgOsO6", "space_group": "R3", "property": "refractive index and optical absorption", "method": {"name": "r²SCAN by independent particles, moved to HSE06's gap, without excitons, local fields, phonons or spin–orbit coupling", "program": "dft", "known_error": "We have no test on magnets, and in our tests on 54 other crystals with direct gaps over 1.2 eV, it missed the refractive index measured below the gap by 3% on average."}, "notes": ["Spin–orbit coupling, which is left out, may change the gap and this spectrum.", "The onsets share the error of HSE06's gap. In our one test on a magnet of a 4d or 5d metal HSE06's gap was about 2 eV wider than the measured one, and in 44 magnetic insulators of 3d metals it missed by 0.7 eV on average.", "The remaining notes are on the crystal's structure and ground state.", "The magnetic orders were compared without spin–orbit coupling, which is strong on Os, and can change which is lowest.", "r²SCAN can choose the wrong magnetic order, or give one to a crystal that really has none."], "caution": "Some of these results are doubtful; see the notes after them.", "structure": {"cell": {"a": 5.928, "c": 16.236}, "sites": [["Sr", "3a", 0, 0, 0], ["Sr", "3a", 0, 0, 0.4896], ["Hg", "3a", 0, 0, 0.2134], ["Os", "3a", 0, 0, 0.7975], ["O", "9b", -0.0086, 0.2666, 0.7413], ["O", "9b", 0.0708, 0.6571, 0.5449]], "relaxed_in": "r²SCAN", "starting_structure": "a calculated one from the Alexandria database"}, "values": {"refractive_index_at_long_wavelengths": 2.61, "electronic_permittivity": 6.8, "refractive_index_at_589_nm": 1.64, "refractive_index_at_589_nm_by_polarisation": {"across c": 1.67, "along c": 1.96}, "birefringence_at_long_wavelengths": 0.791, "birefringence_at_589_nm": 0.649, "abbe_number": null, "onset_of_direct_absorption_at_1_per_μm_eV": 1.44, "onset_above_band_gap_eV": 0.05, "onset_of_direct_absorption_at_10_per_μm_eV": 1.47, "direct_absorption_at_589_nm_per_μm": 29, "efficiency_of_an_ideal_solar_cell_0.5_μm_thick_by_direct_absorption_percent": 30.4}, "ground_state": {"method": "r²SCAN", "program": "dft", "energy_above_hull_meV_per_atom": 91, "magnetic_order": "antiferromagnetic"}, "notes_on_the_results": {"notes": ["Every transition is moved up by 1.08 eV, which makes the least direct gap 1.44 eV, as in HSE06. The band gap in HSE06 is 1.39 eV, and without phonons nothing is absorbed between the two.", "The transition across r²SCAN's least direct gap is weak: its Kane energy 2|p|²/m is 0.02 eV, as a mean over polarisations. No transition at that point up to 3.0 eV higher has a mean Kane energy of 1 eV. But absorption is strong just above that gap, so the transition across the least direct gap doesn't describe the edge.", "The polarisations' onsets lie close together: their spread, from where one reaches 1 per μm to where all do, is 0.02 eV.", "Up to 8 eV, the mean ε₂, smoothed by 0.1 eV, has peaks of 11 at 1.6 eV, 5.0 at 2.0 eV, 4.0 at 2.4 eV and 6.0 at 4.5 eV.", "Light of 589 nm lies above the direct gap, so the index there is the real part of a complex one, which we haven't tested and which can change fast with the wavelength. The mean index doesn't rise from 656 nm to 486, where it is 2.50 and 1.31, so it has no Abbe number.", "Sunlight (AM1.5G) offers 33.4 mA/cm² above the band gap of 1.39 eV, of which a film 500 nm thick on a mirror, with no reflection at its front, absorbs 30.3. With only the radiative loss of a perfect absorber with that gap, a film's efficiency would be 30.4%. That is as uncertain as the absorption near the edge.", "The shift exceeds the gap that it corrects, so the strength of the absorption near the edge is uncertain. Where that absorption is strong, the index is uncertain too, even at long wavelengths. In a magnet one shift for all transitions is crude, and those within an ion's own shell, which colour many such crystals, are missing. Its magnetic order, with its orbitals, has less symmetry than the given structure, and so adds to any difference between polarisations. Domains, or warmth, would average that part out. If p, d or f levels of Hg and Os form a band edge, spin–orbit coupling mixes them, which can brighten a weak or forbidden transition, though not one that parity forbids.", "The order of its spins splits polarisations that the given structure makes alike, so the spread of the onsets is unsure, and the birefringence may owe something to that order.", "HSE06 can hold up moments and open a false gap in a compound of a 4d or 5d metal that is really a metal, as many ruthenates and molybdates are.", "The remaining notes are on the crystal's structure and ground state.", "In its magnetic order, a distortion strains the crystal by up to 0.9% and shifts atoms by up to 0.08 Å, which is averaged out in the structure that is given.", "The ground state's band edges weren't searched for again with spin–orbit coupling, so its gap with that may be too wide.", "Without a U, the gap in r²SCAN of a compound with moments on an open d shell can be several times too narrow."]}, "run_times": {"this_property": ["HSE06 single point with band energies (40 atoms, 12 k-points, bands at 7 k-points, spin-polarised): 3.4 min on 32 vCPUs (Intel Xeon).", "r²SCAN single point with independent-particle optics (40 atoms, 128 k-points, 377 bands, k·p interpolation between the k-points, spin-polarised): 7.9 min on 16 vCPUs (AMD EPYC).", "r²SCAN single point with independent-particle optics (40 atoms, 128 k-points, 1 k-point for the optics, 107 empty bands, spin-polarised): 7.4 min on 16 vCPUs (Intel Xeon).", "Together these used 5.9 vCPU-hours."]}}